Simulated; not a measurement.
{"formula": "Tl3PS4", "space_group": "Pnma", "property": "the gap in a hybrid whose share of exact exchange follows the crystal's screening", "method": {"name": "a dielectric-dependent hybrid, starting from the crystal as relaxed in r²SCAN+rVV10", "program": "dft", "run_in": "DD-r²SCANH with spin–orbit coupling", "in_general": "DD-r²SCANH is r²SCAN with a share 1/ε∞ of exact exchange at every range. Elements beyond Ni bring spin–orbit coupling, except beside some lanthanides. Zero-point motion, narrowing wide gaps by up to 1 eV, is omitted. Allowing for both, over 39 solids (Riemelmoser et al., 2026, Nat. Commun. 17, 8323) its mean error was 0.1 eV for gaps under 4.5 eV and 0.4 above. HSE06 rivals it only below 2 eV. The DFT code gives the permittivity and the levels, and our own scripts find the band edges among them.", "caveats": ["This hybrid has no fitted number, but its authors chose r²SCAN as its base by agreement with measured band gaps, and this crystal may have been among those compared."]}, "values": {"band_gap_by_DD-r²SCANH_in_eV": 2.8, "excess_of_the_least_direct_gap_over_the_band_gap_by_DD-r²SCANH_in_eV": 0.02, "electronic_permittivity_by_r²SCAN": 6.52}, "structure": {"cell": {"a": 8.758, "b": 10.754, "c": 8.992}, "sites": [["Tl", "4c", 0.1172, 0.25, 0.1114], ["Tl", "8d", 0.0571, 0.5474, 0.3029], ["P", "4c", 0.2222, 0.25, 0.5284], ["S", "4c", 0.0068, 0.25, 0.4396], ["S", "4c", 0.2003, 0.25, 0.7576], ["S", "8d", 0.161, 0.5939, 0.9659]], "relaxed_in": "r²SCAN+rVV10", "starting_structure": "a measured one from the Crystallography Open Database"}, "notes_on_the_results": {"notes": ["The DFT code calculated the crystal as relaxed in r²SCAN+rVV10, with no atom moved, in the dielectric-dependent hybrid DD-r²SCANH, which here is r²SCAN with 15.3% exact exchange at every range.", "That share is the inverse of the electronic permittivity, which by perturbation theory in r²SCAN is 6.52, the mean of the principal values 6.51, 6.51 and 6.55.", "Band gap in DD-r²SCANH, with spin–orbit coupling: 2.80 eV, indirect, from a point near k = (0, 0, 0.17) to a point near k = (0.26, 0, 0). At their nearest, the two edges' k-points lie 0.22 Å⁻¹ apart. The least direct gap is 2.83 eV, at a point near k = (0, 0, 0.17). Without the coupling the band gap is 3.01 eV, and direct. The change that the coupling makes was found on a coarser k-mesh. Here k is in the reciprocal axes of the conventional cell."]}, "run_times": {"this_calculation": ["r²SCAN DFPT permittivity and Born charges with their ground state (32 atoms, 3×3×3 k-mesh, further k-points of its own for the field's response): 34 s on 16 vCPUs (AMD EPYC).", "r²SCAN-based global hybrid single point with band energies, 2 runs (32 atoms, bands at 7 k-points): 1.9 min (4 k-points) and 4.9 min (8 k-points) on 32 vCPUs (AMD EPYC).", "r²SCAN+SOC single point with band energies (32 atoms, 8 k-points, with a search for the band edges over many further k-points): 51 s on 16 vCPUs (Intel Xeon).", "r²SCAN-based global hybrid+SOC single point with band energies (32 atoms, 4 k-points, bands at 3 k-points): 81 min on 16 vCPUs (Intel Xeon).", "Together these used 26 vCPU-hours."]}}